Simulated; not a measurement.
{"material": "amorphous Hf₉₂Si₈ oxide", "family": "amorphous high-κ oxides", "design": {"base": "Hf", "second": "Si", "second_percent": 8, "third": null, "third_percent": 0, "fourth": null, "fourth_percent": 0, "nitrogen": 0}, "nominal_atomic_percent": {"Hf": 30.67, "O": 66.67, "Si": 2.67}, "method": "The learned potential PET-MAD-S 1.6 cooled 6 melts of about 100 atoms (starting temperature 4100 to 4500 K) at 90 to 99 K/ps, with its pressure corrected to DFT's, to 45% of their starting temperature, and then to 300 K in a few ps. r²SCAN+rVV10 then relaxed each glass's atoms and volume at 0 K. Springs kept the hot anions from pairing. So fast a quench leaves more disorder than a real glass has, and the composition may really crystallise or unmix. VASP then calculated the cells in r²SCAN+rVV10 at one k-point, without spin. A cell counts as relaxed if no force is over 0.15 eV/Å. A learned potential proposes how the ions follow a strain or a field, and directions in which it slides are pinned. That can leave one cell's modulus a fifth too high. The moduli are Voigt's averages, an upper bound. Neighbours are counted within 1.32 times the cation's usual distance to its three nearest anions, and their means are over the cations. The mean bond length averages each kind of bond's median. The formation energy is from the elements' crystals and molecules, whose runs had their own cutoff and k-meshes, with no correction. The electrons' responses are plain r²SCAN's. The spectrum is of independent electrons on a finer mesh, with the empty bands raised by HSE06's shift. Tauc's line is fitted where α is 30,000 to 200,000 per cm, and no gap is given where it ends well below the cells' lowest transitions. The index is at 633 nm, from ε∞ in a finite field, with that spectrum's dispersion.", "check_against_measurements": {"summary": "Against measurements on dense films and bulk glasses of oxides and oxynitrides, this method's mean error, and its root-mean-square error in a change, were: density 1% low and 5% (45 cases); Young's modulus 18% low and 21% (29 cases); index 1% high and 3% (34 cases); dielectric constant κ 3% low and 37% (76 cases); Tauc gap 13% low and 23% (31 cases, and 1 with no value). Over amorphous materials of all sorts, they were 1% high and 2% for 50 bond lengths, and 1% high and 13% for 53 coordination numbers. No formation energy or thermal conductivity was compared.", "properties": {"density": {"bar": "met", "least_change_taken_as_resolved": "12%"}, "Young's modulus": {"bar": "missed, with an error in a change of 21% (23% among films), against a bar of 11% and 64% for predicting no change", "least_change_taken_as_resolved": "26%"}, "refractive index": {"bar": "missed, with an error in a change of 4.1% among films, against a bar of 3.5% and 19% for predicting no change", "least_change_taken_as_resolved": "7%"}, "dielectric constant κ": {"bar": "missed, with an error in a change of 37% (45% among films), against a bar of 15% and 90% for predicting no change", "least_change_taken_as_resolved": "57%"}, "Tauc gap": {"bar": "missed, with an error in a change of 23%, against a bar of 9% and 39% for predicting no change", "least_change_taken_as_resolved": "26%"}, "mean bond length": {"bar": "missed, with an error in a change of 2.7% among films, against a bar of 2% and 22% for predicting no change", "least_change_taken_as_resolved": "4%"}, "mean coordination number": {"bar": "missed, with an error in a change of 13% (15% among films), against a bar of 10% and 69% for predicting no change", "least_change_taken_as_resolved": "17%"}}}, "density_g_per_cm3": {"mean": 8.826, "standard_error": 0.09, "cells": 6}, "youngs_modulus_gpa": {"mean": 144.925, "standard_error": 6.08, "cells": 6}, "refractive_index": {"mean": 2.05, "standard_error": 0.01, "cells": 4}, "static_dielectric_constant": {"mean": 18.051, "standard_error": 0.76, "cells": 4}, "tauc_gap_ev": {"mean": 5.565, "standard_error": 0.053, "cells": 4}, "mean_coordination": {"mean": 6.145, "standard_error": 0.068, "cells": 6}, "mean_bond_length_angstrom": {"mean": 2.077, "standard_error": 0.005, "cells": 6}, "formation_energy_ev_per_atom": {"mean": -3.661, "standard_error": 0.006, "cells": 6}, "reuss_lower_bound_on_youngs_modulus_gpa": 131.558, "neighbours": {"Hf": {"O": {"number": 6.326, "median_distance_angstrom": 2.102}}, "O": {"Hf": {"number": 2.91, "median_distance_angstrom": 2.102}, "Si": {"number": 0.162, "median_distance_angstrom": 1.639}}, "Si": {"O": {"number": 4.062, "median_distance_angstrom": 1.639}}}, "spectrum": {"note": "Near and below the gap it includes the defect states that so fast a quench leaves.", "photon_energy_ev": [4.6, 5.1, 5.6, 6.1, 6.6, 7.1, 7.6, 8.1, 8.6], "epsilon_2": [0.0, 0.0, 0.04, 0.389, 1.335, 2.842, 4.298, 5.125, 5.244]}, "notes_on_the_results": {"remarks": ["HSE06's highest filled and lowest empty levels at Γ, which may be a defect's, lie 5.48, 5.30, 5.60, 5.45 eV apart in the cells. It puts the six levels on each side of the gap 1.11 eV further apart, on average, than r²SCAN does.", "Tauc's line is fitted to the cells' mean r²SCAN spectrum of independent electrons, raised by that much, where α is 30,000 to 200,000 cm⁻¹. α first reaches 10,000 cm⁻¹ at 5.75 eV and 100,000 cm⁻¹ at 6.40 eV.", "The cells' own indices are 2.051, 2.076, 2.043, 2.028, and those cells' mean density is 8.901 g/cm³."]}, "run_times": ["melt and quench on the learned potential PET-MAD-S 1.6 (with VASP's single points, to correct its pressure), 6 runs (99 to 102 atoms): 3,833 to 7,954 s each on 4 vCPUs (AMD EPYC, Intel Xeon).", "r²SCAN+rVV10 relaxation in VASP, 6 runs (99 to 102 atoms): 247 to 1,957 s each on 16 vCPUs (AMD EPYC, Intel Xeon).", "r²SCAN response to a field in VASP, 4 runs (99 to 102 atoms): 782 to 1,871 s each on 16 vCPUs (AMD EPYC, Intel Xeon).", "r²SCAN+rVV10 force constants in VASP, 4 runs (99 to 102 atoms): 548 to 864 s each on 16 vCPUs (AMD EPYC, Intel Xeon).", "r²SCAN+rVV10 elastic constants in VASP, 6 runs (99 to 102 atoms): 797 to 1,305 s each on 16 vCPUs (AMD EPYC, Intel Xeon).", "HSE06 levels in VASP, 4 runs (99 to 102 atoms): 162 to 339 s each on 16 vCPUs (AMD EPYC, Intel Xeon).", "r²SCAN optical spectrum in VASP, 4 runs (99 to 102 atoms): 658 to 881 s each on 16 vCPUs (AMD EPYC, Intel Xeon)."]}